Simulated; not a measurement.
{"series": "Core levels after a step on bare Ta(110): MCl₅ dissociates at its bond to Cl", "what_changes": "the central atom M", "about": "These values are gathered from the members' own records, and the series may have further members that aren't given here. A pair of members is compared in the methods that have both. The methods disagree on it if two put it in opposite orders, each by more than any stated margin, and it's otherwise too close to tell if one is within that margin. Signs are counted likewise. A percentage is null where the mean size is within the margin. Agreement between methods doesn't show that they're right.", "quantities": [{"quantity": "Cl 2p3/2 binding energy from the Fermi level, in eV", "methods_and_checks": ["Plane-wave PAW DFT in VASP 6.6.1, as the difference of total energies with and without a core hole, corrected on a surface for the hole's periodic images. Each functional takes the same structure, which r²SCAN+rVV10 in our DFT code relaxed, mostly from a learned potential's proposal. Each element's binding energies are tied to one measured line, so the functionals' agreement on their size shows little, and it's their changes between members that test them. The runs have a frozen core, and on our test molecules r²SCAN's 2p shifts of Al, Si, P and S were on average 6 to 7% larger than all-electron PySCF's, by up to 0.6 eV, and some metals' were off by as large a share or more. A small shift whose initial- and final-state parts nearly cancel can be off by a larger one. A member with unlike atoms of an element gives the sort that its note names. Unless the quantity names an element, that atom can be of another element from one member to the next, as the one that binds comes first. Outside metals each face has its own zero, its vacuum level, so a change of binding energy between faces includes that of their potentials, and spectra wouldn't show it as it stands. Members can differ in their site and coverage, and their own records have the known errors."], "members": [{"member": "Ta", "note": "2p3/2 of Cl, bonded to 3 Ta of the surface; its own record has a doubt; its sort is unchecked against measurements", "r²SCAN": 199.83, "RPBE": 199.83, "PBEsol": 199.83}, {"member": "W", "note": "2p3/2 of Cl, bonded to 3 Ta of the surface; its own record has a doubt; its sort is unchecked against measurements", "r²SCAN": 199.81, "RPBE": 199.83, "PBEsol": 199.85}], "agreement": {"margin": 0.1, "all methods": {"on_each_member's_sign": {"agree": 2, "disagree": 0}, "on_each_pair's_order": {"agree": 0, "disagree": 0, "too_close_to_tell": 1}}, "RPBE against r²SCAN": {"on_each_member's_sign": {"agree": 2, "disagree": 0}, "on_each_pair's_order": {"agree": 0, "disagree": 0, "too_close_to_tell": 1}, "mean_difference": 0.01, "mean_absolute_difference_as_percent_of_the_mean_size": 0.0, "mean_absolute_difference_in_changes_between_members_as_percent_of_their_mean_size": null}, "PBEsol against r²SCAN": {"on_each_member's_sign": {"agree": 2, "disagree": 0}, "on_each_pair's_order": {"agree": 0, "disagree": 0, "too_close_to_tell": 1}, "mean_difference": 0.02, "mean_absolute_difference_as_percent_of_the_mean_size": 0.0, "mean_absolute_difference_in_changes_between_members_as_percent_of_their_mean_size": null}}}, {"quantity": "shift from the substrate's own line, of a surface atom that the species has changed, in eV", "methods_and_checks": ["Plane-wave PAW DFT in VASP 6.6.1, as the difference of total energies with and without a core hole, corrected on a surface for the hole's periodic images. Each functional takes the same structure, which r²SCAN+rVV10 in our DFT code relaxed, mostly from a learned potential's proposal. Each element's binding energies are tied to one measured line, so the functionals' agreement on their size shows little, and it's their changes between members that test them. The runs have a frozen core, and on our test molecules r²SCAN's 2p shifts of Al, Si, P and S were on average 6 to 7% larger than all-electron PySCF's, by up to 0.6 eV, and some metals' were off by as large a share or more. A small shift whose initial- and final-state parts nearly cancel can be off by a larger one. A member with unlike atoms of an element gives the sort that its note names. Unless the quantity names an element, that atom can be of another element from one member to the next, as the one that binds comes first. Outside metals each face has its own zero, its vacuum level, so a change of binding energy between faces includes that of their potentials, and spectra wouldn't show it as it stands. Members can differ in their site and coverage, and their own records have the known errors."], "members": [{"member": "Ta", "note": "4f7/2 of surface Ta bonded to 10 Ta, and to Ta of the species; its own record has a doubt; its sort is unchecked against measurements", "r²SCAN": -0.21, "RPBE": -0.22, "PBEsol": -0.23}, {"member": "W", "note": "4f7/2 of surface Ta bonded to 10 Ta, and to Cl of the species; its own record has a doubt; its sort is unchecked against measurements", "r²SCAN": 0.42, "RPBE": 0.4, "PBEsol": 0.41}], "agreement": {"margin": 0.1, "all methods": {"on_each_member's_sign": {"agree": 2, "disagree": 0}, "on_each_pair's_order": {"agree": 1, "disagree": 0}}, "RPBE against r²SCAN": {"on_each_member's_sign": {"agree": 2, "disagree": 0}, "on_each_pair's_order": {"agree": 1, "disagree": 0}, "mean_difference": -0.015, "mean_absolute_difference_as_percent_of_the_mean_size": 4.8, "mean_absolute_difference_in_changes_between_members_as_percent_of_their_mean_size": 1.6}, "PBEsol against r²SCAN": {"on_each_member's_sign": {"agree": 2, "disagree": 0}, "on_each_pair's_order": {"agree": 1, "disagree": 0}, "mean_difference": -0.015, "mean_absolute_difference_as_percent_of_the_mean_size": 4.8, "mean_absolute_difference_in_changes_between_members_as_percent_of_their_mean_size": 1.6}}}]}